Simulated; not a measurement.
{"film": "amorphous In–Zn oxide (In:Zn = 5:1)", "defect": "an added H₂ molecule", "method": "Plane-wave PAW DFT in our DFT code, at the one k-point (¼, ¼, ¼) and at the film's own fixed lattice. r²SCAN found the structures, with the middle of a smooth cutoff at 330 eV in the searches and then at 540 eV. HSE06, DD-PBE0 and HISS are single points at those structures, at 510 eV. DD-PBE0 has 1/ε∞ = 0.244 of exact exchange, by the film's calculated ε∞, and HISS is a double range-separated hybrid. An even number of electrons was relaxed without spin, and then tested for a lower magnetic state in r²SCAN, but in the hybrids only at saddles with a narrow gap. \"HSE06, relaxed\" is no single point, but has each structure converged again in HSE06. At each charge DFT relaxed starting structures about the site, and for a full shell that stayed there a learned potential proposed more. The lowest form at the site was taken, which needn't be the lowest in the cell. Where hops were searched, it then settled, step by step, into any lower minimum that it reaches with its electrons kept, either over less than 0.2 eV or, if that minimum is no hop away, by a way no higher than its lowest hop. Values are for the settled form unless they say otherwise. Only intact H₂ was searched, and a split pair may lie lower. Its turning is treated as a harmonic vibration, which is crude in a wide void. A formation energy has the Fermi level at the conduction edge, counts O from ½O₂ and H from ½H₂ at rest, and has Kumagai and Oba's correction for a charge's images. A level (q/q′) is the Fermi level at which those charges tie. Levels are counted from the same method's conduction edge in the perfect cell, with its atoms at rest, so a negative one is in the gap and a positive one in the band. A hop moves an O or H by over 1.5 Å to another site, or changes what an H is bonded to. It keeps any trapped electrons at every minimum and saddle on its way, and in r²SCAN has a barrier back of at least 0.15 eV. Its barrier is r²SCAN's highest saddle over the start, with no zero-point energy or correction for images. Where it has several, those within 0.1 eV of that one were tested too, and some lower ones, as where its prefactor is large. Its rate adds the waiting time over any of them that lengthens the wait by a quarter or more in some method. An untested one may still be the slowest. A rate is along that one way, and counts no time in any minimum but the start. A hop's end may fall further. A single hop may be undone, so these aren't the activation energies of diffusion. Rates are from harmonic transition-state theory with quantum modes and no thermal expansion, times Skodje and Truhlar's tunnelling factor for a parabolic barrier. A prefactor is one saddle's rate divided by exp(−barrier/kT), so it includes the zero-point energy, which the barrier leaves out. Every method's rate has r²SCAN's prefactor, in which any other mode within 15 cm⁻¹ of zero counts as 15. A site that has no such form, as one that traps nothing, has no value. A hop is a site's lowest of its sort in r²SCAN, even where the defect would sooner ionise. A site has no value where none of that sort was converged, and may have none where its search suggests a lower one, so those that have one needn't be typical. Nor has it one in a method in which the hop is shallow, with a filled level at its start or a counted saddle over the conduction edge or within 0.3 eV of it. Two sites of a cell that give the same values, as where they lead to one form, count once. Each quantity is over the sites that have it in all the methods shown, and a method that lacks over a fifth of its sites isn't shown. Sites are grouped by the metals about the vacant site, the hydroxyl's O or the hydride, and for a level about the O that was taken out.", "film's_making": "The film is modelled by 7 cubic, periodic and stoichiometric cells of 174 atoms, with no surface and no hydrogen of their own. A learned potential cooled each from a melt, at 30 K/ps from 1,900 to 700 K, at no pressure. Most compositions were cooled more slowly, but those like this one then tend to crystallise. 1 more of this film's cells was dropped for beginning to crystallise. r²SCAN relaxed the cells to zero pressure, though a cube keeps a shear stress of about 1 GPa, and aged them: it put a vacancy (neutral, and +2) or a proton at each O, or a hydride beside each metal atom, relaxed, undid that and relaxed again, and kept any form that was over 0.04 eV lower with no O–O or metal–metal bond. A wider search can still find lower ones. A sputtered or ALD film isn't made so, and its structure may differ.", "known_errors": {"levels": "At 34 sites r²SCAN's search was repeated with twice the effort and another seed. Of their 60 forms, 49 kept their energy within 0.05 eV. Seven came out lower, by up to 0.4 eV (about 30% of r²SCAN's gap), and four higher, by up to 0.75. Forms in five compositions were relaxed again in cells eight times as large, in r²SCAN at the lower cutoff and with no new search. Some bare vacancies then gave their electrons to the band, and fell by 0.4 to 1.5 eV (30% of r²SCAN's gap or more), so the small cell can hold forms that a film wouldn't. They were all three neutral ones whose filled level lay within 0.3 eV of the conduction edge, three of 13 from there to 0.7, and seven of nine at +1 within 0.6, but none of 13 deeper forms. With electrons kept at the defect, 39 levels moved by 0.05 eV (root mean square; 4% of that gap), and 81 formation energies by 0.06, but 20 others, in which more than five atoms move over 0.5 Å, by 0.18 (15%). At the same structures, 16 r²SCAN levels differed in VASP by 0.04 eV, and 40 formation energies by 0.07 (root mean squares; 3 and 5% of the gap). From each method's conduction edge, 29 levels lay on average 0.57 eV higher in r²SCAN than in the RPA with G₀W₀'s edge, and 0.40 higher in HSE06 (19 and 14% of G₀W₀'s gap). DD-PBE0's and HISS's differed from the RPA's by 2 and 5% of it (root mean squares), though their gaps are 17% wider.", "hops": "At 34 sites r²SCAN's search was repeated with twice the effort and another seed. Of their 50 lowest barriers, 37 stayed within 0.05 eV. The rest moved by a median of 24%, and three several-fold, mostly as the defect began in another form. At the full cutoff and with opposite finite differences, 12 hops' r²SCAN prefactors moved by 0.08 of a decade (root mean square; 20%), but the harmonic approximation itself wasn't tested. Converged again in cells eight times as large, in r²SCAN at the lower cutoff, 61 barriers moved by 0.10 eV (root mean square; 12% of their mean), and most where the defect rearranges the film widely. Nine more had saddles whose filled level lay over r²SCAN's conduction edge or within 0.3 eV of it, and at least four of those ionised. Even with their electrons kept at the defect, the nine fell by 25% on average (17% in HSE06 at those structures), and two by over 75%. At the same structures, 31 r²SCAN barriers differed in VASP by 0.05 eV (root mean square; 6%). Against the RPA at the same structures, 36 barriers of defects with H were on average 12% lower in r²SCAN, and 7 to 8% in HSE06 and DD-PBE0, while HISS's scattered by 12%. For 24 of bare vacancies, the root mean square difference was 5% in HSE06 and DD-PBE0, 10% in r²SCAN and 14% in HISS."}, "lab_check": {"levels": "We found no measured energy of H₂ in such a film, so that is unchecked. In crystalline ZnO, r²SCAN's harmonic H–H stretch was 1.4% under the one that measured lines imply.", "hops": "We found no measured barrier or rate that is known to be this defect's, so these values are unchecked. Models of films' anneals and transistors' drift that were built on like calculations have missed their tests against measurements."}, "density_g/cm³": 6.63, "sites": "7 in 7 cells, each chosen beside its cell's widest void", "mean_gap_eV": {"r²SCAN": 0.85, "HSE06": 1.86, "DD-PBE0": 2.49, "HISS": 2.76, "HSE06, relaxed": 1.94}, "the formation energy at charge 0, where H₂ stays whole, in eV": {"sites": 5, "mean": {"r²SCAN": 0.13, "HSE06": 0.23, "DD-PBE0": 0.23, "HISS": 0.16, "HSE06, relaxed": 0.24}, "standard_deviation": {"r²SCAN": 0.14, "HSE06": 0.13, "DD-PBE0": 0.13, "HISS": 0.13, "HSE06, relaxed": 0.13}, "least": {"r²SCAN": -0.04, "HSE06": 0.06, "DD-PBE0": 0.06, "HISS": 0.01, "HSE06, relaxed": 0.07}, "most": {"r²SCAN": 0.31, "HSE06": 0.41, "DD-PBE0": 0.4, "HISS": 0.33, "HSE06, relaxed": 0.42}}, "the barrier of the lowest hop found at charge 0 (from H₂ to one H on metal and a hydroxyl), in eV": {"sites": 5, "mean": {"r²SCAN": 0.7, "HSE06": 0.71, "DD-PBE0": 0.71, "HISS": 0.83, "HSE06, relaxed": 0.71}, "standard_deviation": {"r²SCAN": 0.27, "HSE06": 0.25, "DD-PBE0": 0.24, "HISS": 0.26, "HSE06, relaxed": 0.23}, "least": {"r²SCAN": 0.42, "HSE06": 0.42, "DD-PBE0": 0.42, "HISS": 0.5, "HSE06, relaxed": 0.43}, "most": {"r²SCAN": 1.15, "HSE06": 1.09, "DD-PBE0": 1.08, "HISS": 1.21, "HSE06, relaxed": 1.05}}, "log10 of the rate per second of the lowest hop found at charge 0 (from H₂ to one H on metal and a hydroxyl), at 100 °C": {"sites": 5, "mean": {"r²SCAN": 4.1, "HSE06": 4.0, "DD-PBE0": 4.0, "HISS": 2.4, "HSE06, relaxed": 4.1}, "standard_deviation": {"r²SCAN": 2.4, "HSE06": 2.0, "DD-PBE0": 2.0, "HISS": 2.3, "HSE06, relaxed": 1.8}}, "log10 of the rate per second of the lowest hop found at charge 0 (from H₂ to one H on metal and a hydroxyl), at 250 °C": {"sites": 5, "mean": {"r²SCAN": 6.5, "HSE06": 6.4, "DD-PBE0": 6.4, "HISS": 5.3, "HSE06, relaxed": 6.5}, "standard_deviation": {"r²SCAN": 1.4, "HSE06": 1.1, "DD-PBE0": 1.1, "HISS": 1.3, "HSE06, relaxed": 1.0}}, "log10 of the rate per second of the lowest hop found at charge 0 (from H₂ to one H on metal and a hydroxyl), at 400 °C": {"sites": 5, "mean": {"r²SCAN": 7.8, "HSE06": 7.7, "DD-PBE0": 7.7, "HISS": 6.8, "HSE06, relaxed": 7.8}, "standard_deviation": {"r²SCAN": 0.9, "HSE06": 0.7, "DD-PBE0": 0.7, "HISS": 0.8, "HSE06, relaxed": 0.6}}, "the barrier of the lowest hop found at charge 0 (H₂ moves to another place), in eV": {"sites": 5, "mean": {"r²SCAN": 0.88, "HSE06": 0.86, "DD-PBE0": 0.86, "HISS": 0.88, "HSE06, relaxed": 0.85}, "standard_deviation": {"r²SCAN": 0.47, "HSE06": 0.48, "DD-PBE0": 0.48, "HISS": 0.51, "HSE06, relaxed": 0.47}, "least": {"r²SCAN": 0.49, "HSE06": 0.48, "DD-PBE0": 0.48, "HISS": 0.49, "HSE06, relaxed": 0.48}, "most": {"r²SCAN": 1.65, "HSE06": 1.66, "DD-PBE0": 1.66, "HISS": 1.76, "HSE06, relaxed": 1.64}}, "log10 of the rate per second of the lowest hop found at charge 0 (H₂ moves to another place), at 100 °C": {"sites": 5, "mean": {"r²SCAN": 0.2, "HSE06": 0.4, "DD-PBE0": 0.4, "HISS": 0.1, "HSE06, relaxed": 0.5}, "standard_deviation": {"r²SCAN": 6.0, "HSE06": 6.0, "DD-PBE0": 6.1, "HISS": 6.5, "HSE06, relaxed": 5.9}}, "log10 of the rate per second of the lowest hop found at charge 0 (H₂ moves to another place), at 250 °C": {"sites": 5, "mean": {"r²SCAN": 3.7, "HSE06": 3.8, "DD-PBE0": 3.8, "HISS": 3.6, "HSE06, relaxed": 3.9}, "standard_deviation": {"r²SCAN": 4.1, "HSE06": 4.2, "DD-PBE0": 4.2, "HISS": 4.5, "HSE06, relaxed": 4.1}}, "log10 of the rate per second of the lowest hop found at charge 0 (H₂ moves to another place), at 400 °C": {"sites": 5, "mean": {"r²SCAN": 5.6, "HSE06": 5.7, "DD-PBE0": 5.7, "HISS": 5.5, "HSE06, relaxed": 5.8}, "standard_deviation": {"r²SCAN": 3.1, "HSE06": 3.2, "DD-PBE0": 3.2, "HISS": 3.4, "HSE06, relaxed": 3.1}}}